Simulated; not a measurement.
{"guest": "S", "face": "Rh(110)", "about": "S in place of Rh, from the face inwards. That bears on whether it gathers at the face of a growing film of Rh, or is buried in it.", "method": "Plane-wave PAW DFT in VASP 6.6.1, with its usual datasets at 450 eV. rev-vdW-DF2 made the structures, from the proposals of the learned potential PET-MAD. RPBE, BEEF-vdW and r²SCAN+rVV10 are single points on those, with all lengths scaled to each one's own lattice. The face is an ideal one, in a small cell with no other defect, and energies are electronic unless they say otherwise. The slab is Rh48, 9.3 Å thick with its lowest 12 atoms held, in a cell of 0.61 nm² by 22.9 Å. Its k-mesh is 3×3 for structures and 4×4 shifted for energies, which are extrapolated from a Gaussian smearing of 0.2 eV, and have a dipole correction. The slab's runs have no spin, and each state was tested for a magnet from one start in rev-vdW-DF2. Against rev-vdW-DF2's, lengths are +1.2% in RPBE, +1.2% in BEEF-vdW, -0.3% in r²SCAN+rVV10. The guest is counted from H2S less H2, in the gas, and the atom that it replaces from solid Rh.", "search": "One Rh atom was replaced in each of 4 of its planes. At each site, PET-MAD relaxed 32 starts up to 1.5 Å off the site, and DFT the lowest one or two that stayed within 2.4 Å of it and left the other atoms on theirs. Any structure in which whole planes of the film had slid was set aside, even if lower, since these values are for the unfaulted film. The guest may be lower between the atoms, on top of the face, or where a neighbour has filled the site, none of which is sought here, and nor is any barrier.", "known_errors": ["Our check against measurements, mostly quoted ones, had only lone atoms in pure metals, with no halogen and only two on a lattice site. It added the interstitials' zero-point energies. For the deepest H's energy against the enthalpy of solution in the bulk, in 14 cases (H), rev-vdW-DF2 was off by a mean 0.11 eV (24% of their mean size), and by 21% in the changes between them, which met our mark. The first figure is 42% in RPBE, 52% in BEEF-vdW and 23% in r²SCAN+rVV10. For the face's state against the deepest, beside the enthalpy of segregation, in 15 cases (C, S, Si and H), rev-vdW-DF2 was off by a mean 0.29 eV (23% of their mean size), and by 56% in the changes between them, which missed our mark. The first figure is 25% in RPBE, 25% in BEEF-vdW and 30% in r²SCAN+rVV10. Those on a lattice site were off by 0.70 eV (50%) and 0.75 eV (79%), against measurements that we had marked beforehand as weak.", "In random samples, the differences between a case's states and tops moved by a mean 0.01 eV (1% of their mean size) and at most 0.10 eV, in 174 cases, with two more k-points each way in rev-vdW-DF2. Lone atoms' formation energies then moved by a mean 0.01 eV (1% of their mean size) and at most 0.14 eV, in 171 cases. The Bader charges' grid wasn't tested.", "Our DFT code, a second code with its own datasets, differed on the energies between states and tops by a mean 0.02 eV (1% of their mean size) and at most 0.14 eV, in 122 cases, and in r²SCAN+rVV10 by a mean 0.02 eV (1% of their mean size) and at most 0.15 eV, in 122 cases. It didn't repeat the formation energies.", "On lattice sites, a larger slab moved those differences in rev-vdW-DF2 by a mean 0.11 eV (13% of their mean size) and at most 0.53 eV, in 18 cases, and the formation energies by a mean 0.09 eV (5% of their mean size) and at most 0.59 eV, in 20 cases.", "Between the atoms, a larger slab moved those differences in rev-vdW-DF2 by a mean 0.08 eV (4% of their mean size) and at most 0.37 eV, in 9 cases, and the formation energies by a mean 0.05 eV (4% of their mean size) and at most 0.20 eV, in 9 cases.", "With three times the starts, on the same potential, 1 of 119 states and 1 of 15 tops were new or over 0.05 eV lower."], "sites": [{"site_under_the_outermost_atoms_Å": 0.0, "the_guest_lies": "in the site", "formation_energy_eV": {"rev-vdW-DF2": -1.68, "RPBE": -1.02, "BEEF-vdW": -1.38, "r²SCAN+rVV10": -1.68, "range": "0.66 eV, 46% of their mean size", "signs": "agree"}, "energy_over_that_at_5.2_Å_eV": {"rev-vdW-DF2": -2.49, "RPBE": -2.35, "BEEF-vdW": -2.31, "r²SCAN+rVV10": -2.62, "range": "0.31 eV, 13% of their mean size", "signs": "agree"}, "in_rev-vdW-DF2": {"move_off_the_site_Å": 0.41, "height_over_the_clean_face's_outermost_atoms_Å": -0.18, "nearest_neighbours_Å": {"Rh": [2.36, 2.37, 2.4, 2.42, 2.79, 2.79]}, "bader_charge_e": -0.32, "largest_move_of_a_film_atom_Å": 0.07, "it_and_its_neighbours_Å": "S 0.00 0.00 -0.18; Rh 1.48 1.55 -1.18; Rh -2.12 0.27 -1.19; Rh -0.80 2.26 0.02; Rh 0.13 -0.35 -2.57; Rh -1.22 -2.28 -1.21; Rh 2.39 -1.00 -1.22"}}, {"site_under_the_outermost_atoms_Å": 1.2, "the_guest_lies": "beside or over the vacancy, rather than in it", "formation_energy_eV": {"rev-vdW-DF2": -1.44, "RPBE": -0.95, "BEEF-vdW": -1.17, "r²SCAN+rVV10": -1.6, "range": "0.65 eV, 50% of their mean size", "signs": "agree"}, "energy_over_that_at_5.2_Å_eV": {"rev-vdW-DF2": -2.25, "RPBE": -2.27, "BEEF-vdW": -2.1, "r²SCAN+rVV10": -2.53, "range": "0.43 eV, 19% of their mean size", "signs": "agree"}, "in_rev-vdW-DF2": {"move_off_the_site_Å": 1.92, "height_over_the_clean_face's_outermost_atoms_Å": 0.71, "nearest_neighbours_Å": {"Rh": [2.34, 2.34, 2.34, 2.34]}, "bader_charge_e": -0.34, "largest_move_of_a_film_atom_Å": 0.13, "it_and_its_neighbours_Å": "S 0.00 0.00 0.71; Rh -1.25 -1.83 -0.03; Rh 1.25 1.83 -0.03; Rh 2.13 -0.65 -0.03; Rh -2.13 0.65 -0.03"}}, {"site_under_the_outermost_atoms_Å": 4.0, "the_guest_lies": "in the site", "formation_energy_eV": {"rev-vdW-DF2": 0.79, "RPBE": 1.3, "BEEF-vdW": 0.9, "r²SCAN+rVV10": 0.9, "range": "0.51 eV, 52% of their mean size", "signs": "agree"}, "energy_over_that_at_5.2_Å_eV": {"rev-vdW-DF2": -0.03, "RPBE": -0.03, "BEEF-vdW": -0.03, "r²SCAN+rVV10": -0.03, "range": "0.00 eV, of values near zero", "signs": "too near zero to tell"}, "in_rev-vdW-DF2": {"move_off_the_site_Å": 0.5, "height_over_the_clean_face's_outermost_atoms_Å": -4.34, "nearest_neighbours_Å": {"Rh": [2.33, 2.35, 2.35, 2.4, 2.68, 2.69, 2.8, 2.81]}, "bader_charge_e": -0.23, "largest_move_of_a_film_atom_Å": 0.07, "it_and_its_neighbours_Å": "S 0.00 0.00 -4.34; Rh -0.11 0.31 -6.64; Rh 2.16 -0.31 -5.22; Rh -1.49 -1.60 -5.22; Rh 0.78 -2.23 -3.93; Rh 1.22 2.23 -5.20; Rh -2.36 0.97 -5.20; Rh 2.13 -0.29 -2.54; Rh -1.48 -1.57 -2.54"}}, {"site_under_the_outermost_atoms_Å": 5.2, "the_guest_lies": "in the site", "formation_energy_eV": {"rev-vdW-DF2": 0.82, "RPBE": 1.32, "BEEF-vdW": 0.93, "r²SCAN+rVV10": 0.93, "range": "0.50 eV, 50% of their mean size", "signs": "agree"}, "in_rev-vdW-DF2": {"move_off_the_site_Å": 0.54, "height_over_the_clean_face's_outermost_atoms_Å": -4.81, "nearest_neighbours_Å": {"Rh": [2.31, 2.35, 2.35, 2.41, 2.66, 2.67]}, "bader_charge_e": -0.24, "largest_move_of_a_film_atom_Å": 0.07, "it_and_its_neighbours_Å": "S 0.00 0.00 -4.81; Rh -0.11 0.30 -2.52; Rh 2.16 -0.33 -3.94; Rh -1.48 -1.61 -3.94; Rh 0.79 -2.24 -5.23; Rh 1.22 2.21 -3.97; Rh -2.35 0.95 -3.97"}}], "run_times": ["rev-vdW-DF2 single points on a crystal at several volumes in VASP (1 atoms): 361 s on 16 vCPUs (AMD EPYC).", "RPBE single points on a crystal at several volumes in VASP (1 atoms): 28 s on 16 vCPUs (Intel Xeon).", "BEEF-vdW single points on a crystal at several volumes in VASP (1 atoms): 242 s on 16 vCPUs (Intel Xeon).", "r²SCAN+rVV10 single points on a crystal at several volumes in VASP (1 atoms): 82 s on 16 vCPUs (AMD EPYC).", "a search with the learned potential PET-MAD, 5 runs (48 atoms): 56 to 92 s each on 16 vCPUs (AMD EPYC).", "rev-vdW-DF2 relaxation of a slab in VASP, with the learned potential PET-MAD choosing the steps, 8 runs (48 atoms): 625 to 1,340 s each on 16 vCPUs (AMD EPYC, Intel Xeon).", "rev-vdW-DF2 single point on a slab in VASP, with Bader's charges by critic2, 7 runs (48 atoms): 482 to 870 s each on 16 vCPUs (AMD EPYC, Intel Xeon).", "RPBE, BEEF-vdW and r²SCAN+rVV10 single points on a slab in VASP, 5 runs (48 atoms): 1,880 to 4,526 s each on 16 vCPUs (AMD EPYC, Intel Xeon).", "rev-vdW-DF2 test for spin in VASP, 5 runs (48 atoms): 2,753 to 8,238 s each on 16 vCPUs (AMD EPYC, Intel Xeon).", "rev-vdW-DF2 relaxation of a molecule, and its single points in four functionals, in VASP, 2 runs (2 to 3 atoms): 132 to 206 s each on 16 vCPUs (AMD EPYC)."]}